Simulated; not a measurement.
{"step": "SiF3CH3* → CH3* + SiF3*", "face": "W(110)", "about": "Part of a network of reactions for the thermal atomic layer deposition of W on itself. The slab was cut from the crystal at rev-vdW-DF2's lattice (a = 3.172 Å), and is 6.7 Å thick, with its lowest 50% of atoms held. In rev-vdW-DF2's tests of this slab with Cl, CO and an adatom, a finer k-mesh than the energies' moved an energy of adsorption by up to 0.04 eV (2.1%), a wider cell (where the site was the same) by 0.010 eV (0.5%), and more held layers by 0.02 eV (0.8%), where the percentages are of those energies' mean size.", "method": "Plane-wave PAW DFT in our DFT code. rev-vdW-DF2 made the structures and vibrations, from starts that learned potentials proposed, and r²SCAN+rVV10, optB88-vdW and RPBE are single points on those structures. optB88-vdW is close kin to rev-vdW-DF2, so their agreement shows little, and RPBE has no dispersion, so it binds large fragments too weakly. A star marks what is adsorbed. Each fragment is alone in its cell on a clean face, where a film that grows is crowded and rough. Energies are electronic, with no zero-point energy unless they say so. The slab is W64, with its lowest 32 atoms held, in a cell of 1.14 nm² by 27.5 Å, with a dipole correction. Its k-mesh is 3×3 for structures and 3×3 for energies, which are extrapolated from a Gaussian smearing of 0.2 eV. Each energy had a search for lower electronic states. rev-vdW-DF2's also tested for a magnet, and the other methods have spin only where it found one. Wavenumbers are with the slab held still, so by the reduced mass the stretch of a bond to one of its atoms is too low, by up to about half where that atom is much the lighter. Reactants and products are each at their lowest found, and apart, from runs that aren't among those timed here. For a metal complex that any cycle doses, a whole silane, H2, O2, O3 and N2O, that is only among the forms in which it lands from the gas. Free molecules and solids were relaxed in rev-vdW-DF2 too, in cells and meshes of their own, and each method has one cutoff for them and the slab. Atoms count as bonded within 1.22 times the sum of their covalent radii plus 0.1 Å, and hollows of different stacking aren't told apart.", "search": "The learned potential PET-MAD began 18 scans and 40 guesses with the bonds half made, and refined the lowest, which it also tried at 24 other places. Another learned potential climbed from 32 copies of the lowest tops. DFT tried 2 of the lowest paths, and a lower one may exist. Moves between sites and conformers are taken to be faster than the step. One calculator jumped between all these structures, which is the likely cause of any warning on its trajectory's energy.", "known_errors": ["Against 15 barriers of small molecules on Ru, Rh, Ir and NiAl, derived from measurements (three are those of functionals that match molecular beams, one of them RPBE), the mean absolute error was 0.41 eV (46% of the mean size) in rev-vdW-DF2, 0.50 (55%) in r²SCAN+rVV10, 0.35 (39%) in optB88-vdW and 0.16 (18%) in RPBE. On average rev-vdW-DF2 put the 7 from the gas 0.56 eV (77%) too low, the 5 splittings on the surface 0.29 eV (31%) too low and the 3 recombinations 0.28 eV (22%) too high. In rev-vdW-DF2, 29 differences between them of over 0.2 eV (0.87 on average) were 58% off, and 86% had the right sign. So rev-vdW-DF2 missed our pass mark (0.2 eV and 25%, with differences under 50% off and 85% right in sign). RPBE met it. Trends between faces are barely tested. No measured case had a halogen, a precursor or a large ligand, or was on Mo or a silicide.", "A random 162 steps were searched again on PET-MAD alone, about three times as hard and from another seed. In rev-vdW-DF2 its top was over 0.1 eV lower (about 14% of a typical barrier) in 24, and that much higher in 11. Only 10 of the lower ones were converged saddles that lead to the products, and those were at most 0.5 eV lower.", "As a test of the program alone, VASP made r²SCAN+rVV10 single points on the same structures for 1099 steps of smaller fragments without spin. Its barriers differed from our DFT code's by a mean 0.004 eV (0.6% of their mean size), and by at most 0.03."], "outcome": "The top is a saddle that was converged on DFT's forces, with a negative curvature along its mode. DFT relaxations from its two sides gave the structures before and after it. Those could stop at 0.05 eV/Å, so either may be a shelf and no true minimum. It's the highest point of a path of several stages, not all of which DFT followed. ", "top_above_the_reactants_eV": {"rev-vdW-DF2": 0.53, "r²SCAN+rVV10": 0.37, "optB88-vdW": 0.65, "RPBE": 1.01, "range": "0.64 eV, 100% of their mean size (0.28 eV without RPBE)"}, "top_above_the_free_molecule_eV": {"rev-vdW-DF2": 0.22, "r²SCAN+rVV10": -0.07, "optB88-vdW": 0.26, "RPBE": 1.22, "range": "1.29 eV, 292% of their mean size (0.33 eV without RPBE)", "signs": "differ"}, "reaction_energy_eV": {"rev-vdW-DF2": -1.13, "r²SCAN+rVV10": -1.38, "optB88-vdW": -0.93, "RPBE": -0.6, "range": "0.78 eV, 77% of their mean size (0.45 eV without RPBE)", "signs": "agree"}, "rates": {"about": "By transition-state theory, at kT/h over the highest in free energy of the top and the two sides, with no tunnelling, diffusion or count of equivalent paths. Where two fragments meet, a constant is per site, and is to be multiplied by both coverages. The adsorbate's atoms vibrate harmonically on a rigid slab, with imaginary modes and those under 50 cm⁻¹ raised to that, which understates the entropy of what is loosely bound.", "°C": [200, 300, 400], "forward": {"rev-vdW-DF2_zero_point_change_to_the_top_eV": -0.04, "rev-vdW-DF2_prefactor_over_the_top_at_300_°C_per_s": "3.9e+10", "log10_rate_constant_per_s": {"rev-vdW-DF2": [5.5, 6.4, 7.0], "r²SCAN+rVV10": [7.2, 7.8, 8.2], "optB88-vdW": [4.1, 5.3, 6.0], "RPBE": [0.4, 2.1, 3.4], "range": [6.8, 5.7, 4.8], "range_without_RPBE": [3.1, 2.5, 2.2]}}, "backward": {"rev-vdW-DF2_zero_point_change_to_the_top_eV": 0.06, "rev-vdW-DF2_prefactor_over_the_top_at_300_°C_per_s": "3.9e+12", "log10_rate_constant_per_s": {"rev-vdW-DF2": [-5.6, -2.4, -0.2], "r²SCAN+rVV10": [-6.6, -3.2, -0.9], "optB88-vdW": [-4.9, -1.8, 0.3], "RPBE": [-5.1, -2.0, 0.1], "range": [1.7, 1.4, 1.2], "range_without_RPBE": [1.7, 1.4, 1.2]}}, "from_the_gas": {"about": "Of an ideal gas that is trapped at every collision, and then either leaves or takes this step, on 15 sites a nm².", "collisions_per_site_and_s_at_10_Pa": [8100.0, 7300.0, 6800.0], "log10_chance_per_collision": {"rev-vdW-DF2": [-7.2, -6.7, -6.3], "r²SCAN+rVV10": [-4.1, -4.1, -4.1], "optB88-vdW": [-7.6, -7.0, -6.6], "RPBE": [-17.8, -15.5, -13.8], "range": [13.7, 11.4, 9.7], "range_without_RPBE": [3.5, 2.9, 2.5]}}}, "in_rev-vdW-DF2": {"apart": {"SiF3CH3*": "no bond to the slab", "CH3*": "C to 3 W", "SiF3*": "F to 1 W (×2); Si to 3 W"}, "along_the_path": {"before": {"eV_against_the_top_on_the_structures_mesh": -0.53, "parting_C1–Si5_Å": 1.83, "bonded": "no bond to the slab"}, "top": {"eV_against_the_top_on_the_structures_mesh": 0.0, "parting_C1–Si5_Å": 1.92, "bonded": "C to 1 W; Si to 3 W; F to 1 W (×2)"}, "after": {"eV_against_the_top_on_the_structures_mesh": -0.85, "parting_C1–Si5_Å": 2.73, "bonded": "C to 2 W; H to 1 W; Si to 3 W; F to 1 W (×2)"}}, "at_the_top": {"bonds_to_the_slab_Å": {"C1–W(s)": [2.63], "Si5–W(s)": [2.82, 3.03, 3.05], "F6–W(s)": [2.42], "F7–W(s)": [2.18]}, "own_bonds_Å": {"C1–H2": 1.1, "C1–H3": 1.1, "C1–H4": 1.12, "C1–Si5": 1.92, "Si5–F6": 1.67, "Si5–F7": 1.74, "Si5–F8": 1.62}, "bader_charge_e": -0.62, "bader_charges_e": {"C1": -0.75, "H2": 0.06, "H3": 0.06, "H4": -0.01, "Si5": 2.56, "F6": -0.86, "F7": -0.85, "F8": -0.84}, "work_function_eV": {"clean": 5.02, "with_it": 5.11}, "d_band_centre_of_the_bonded_atoms_when_clean_eV": 0.0, "largest_move_of_a_slab_atom_Å": 0.12, "wavenumbers_cm-1": "83i 75 85 91 118 173 202 249 263 327 346 456 493 630 678 707 757 805 1257 1283 1395 2623 2946 3035", "structure_Å": "C1 0.00 0.00 2.71; H2 -0.73 0.53 3.34; H3 0.93 -0.20 3.27; H4 0.30 0.74 1.93; Si5 -0.74 -1.75 2.48; F6 0.53 -2.83 2.45; F7 -2.02 -2.90 2.21; F8 -1.16 -1.80 4.05; W(s) -0.27 -0.29 0.11; W(s) -2.13 -2.90 0.04; W(s) 0.68 -2.90 0.04"}}, "notes": ["SiF3CH3* is taken as it lands from the gas, with no full bond from its Si to the slab. A form with one may be much lower, and may be the one in which it lands on another face.", "In RPBE the reactant lies above the free molecule at this structure, so that method's rates here mean little."], "run_times": ["a search for a fragment's poses with the learned potential PET-MAD (72 atoms): 504 s on 16 vCPUs (Intel Xeon).", "a search for a step's saddles with the learned potential PET-MAD (72 atoms): 1,629 s on 16 vCPUs (AMD EPYC).", "rev-vdW-DF2 search for a saddle and its ends in our DFT code, with the learned potential PET-MAD choosing the steps, 2 runs (72 atoms): 457 to 1,490 s each on 16 vCPUs (AMD EPYC).", "rev-vdW-DF2 relaxation of a slab in our DFT code (64 atoms): 78 s on 16 vCPUs (Intel Xeon).", "rev-vdW-DF2 single point on a slab in our DFT code, with a search for lower electronic states, 3 runs (64 to 72 atoms): 57 to 644 s each on 16 vCPUs (AMD EPYC, Intel Xeon).", "r²SCAN+rVV10 single point on a slab in our DFT code, with a search for lower electronic states, 2 runs (64 to 72 atoms): 174 to 232 s each on 16 vCPUs (AMD EPYC, Intel Xeon).", "optB88-vdW single point on a slab in our DFT code, with a search for lower electronic states, 2 runs (64 to 72 atoms): 48 to 85 s each on 16 vCPUs (AMD EPYC, Intel Xeon).", "RPBE single point on a slab in our DFT code, with a search for lower electronic states, 2 runs (64 to 72 atoms): 58 to 166 s each on 16 vCPUs (Intel Xeon).", "searches for saddles and their ends with a learned potential, and not DFT (72 atoms): 61 s on one shared H100.", "rev-vdW-DF2 force constants of an adsorbate by finite differences in our DFT code, 2 runs (72 atoms): 928 to 1,352 s each on 16 vCPUs (AMD EPYC)."]}